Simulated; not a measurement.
{"formula": "Li2CN2", "space_group": "I4/mmm", "property": "point defect", "of": {"defect": "Li vacancy"}, "method": {"name": "r²SCAN supercell at one k-point, searched from several starting structures in PBEsol, corrected for its size, and set against HSE06's band edges", "program": "VASP 6.6.1, with our DFT code for the band edges and the permittivity, and pydefect 0.10.1 for the correction", "known_error": "This sort of defect wasn't checked systematically, but donors' levels deeper than 0.1 eV were 0.4 eV from measured ones on average, and anion vacancies' 0.6 eV, and localised holes were up to 0.8 eV too deep; formation energies were 0.5 eV off for Schottky and Frenkel pairs, nearly all in halides, and a like calculation of neutral oxygen vacancies was 0.8 eV off."}, "notes": ["Charges from +3 to −1 were calculated, in a supercell of 80 atoms whose images lie 10.3 Å apart. There, at one mean-value k-point, away from Γ, VASP relaxed 13 defect structures with PBEsol, and then, with r²SCAN, the best at each charge that the defect held. A relaxation stops, often at its first step in the second functional, once it is predicted to gain under 4 meV more in the first or 8 meV in the second, and that gain is counted. One that runs out of steps may have up to 50 meV left. The size correction (after Kumagai and Oba) uses a static permittivity of 4.0 to 7.0 by axis.", "The remaining notes are on the crystal's structure and ground state.", "The gap in r²SCAN is typically 20 to 30% too narrow, by our tests."], "caution": "Some of these results are doubtful; see the notes after them.", "values": {"host_band_gap_eV": 4.89, "stable_charges": [0, -1], "further_charges_may_be_stable": true, "transition_levels": [{"charges": "0/-1", "above_valence_band_eV": 1.42, "below_conduction_band_eV": 3.47, "kind": "hole localised at the defect"}], "formation_energy_with_fermi_level_at_valence_band_top_eV": {"+1": 3.45, "0": 2.6, "-1": 4.02}, "formation_energy_with_fermi_level_in_mid_gap_eV": 1.57, "growth_for_these_energies": {"favours_the_defect": "most", "chemical_potentials_from_elements_at_0_K_eV": {"Li": -0.88}, "in_equilibrium_with": ["elemental C", "N₂ gas at 1000 K and 1 bar"]}, "opposite_growth": {"chemical_potentials_from_elements_at_0_K_eV": {"Li": 0.0}, "in_equilibrium_with": ["elemental Li"], "adds_to_formation_energy_eV": 0.88}, "unpaired_electrons": {"0": 1, "-1": 0}, "capture_of_a_carrier": {"charge_before": 0, "captures": "electron", "zero_phonon_line_eV": 3.47, "relaxation_energy_eV": 0.85, "mean_phonon_energy_meV": 79, "huang_rhys_factor": 10.9, "classical_barrier_to_nonradiative_capture_eV": 2.01, "emission_peak_if_radiative_eV": 2.62, "emission_width_at_300_K_eV": 0.64}}, "structure": {"cell": {"a": 3.656, "c": 8.705}, "sites": [["Li", "4d", 0, 0.5, 0.25], ["C", "2a", 0, 0, 0], ["N", "4e", 0, 0, 0.141]], "relaxed_in": "r²SCAN", "starting_structure": "a measured one from the Crystallography Open Database"}, "ground_state": {"method": "r²SCAN", "program": "our DFT code", "energy_above_hull_meV_per_atom": 0, "magnetic_order": "none"}, "notes_on_the_results": {"notes": ["Aligned by the mean electrostatic potential, HSE06's valence-band top lies 0.53 eV below r²SCAN's, and its conduction-band bottom 0.29 eV above r²SCAN's, whose gap is 4.07 eV with the supercell's settings. Unless it is said below, a deep level stays put while those edges move, so its depth changes by that edge's shift.", "At the level (0/−1) the hole is localised on and around one N (one with 1 C and 3 Li neighbours). Its energy is taken from the orbital that it empties, in the distorted cell with that orbital filled, since r²SCAN would spread it out, and moves with the valence-band top from r²SCAN to HSE06. It isn't known whether the defect can turn positive, since no starting structure put a second hole into the first one's distortion.", "At a charge of −1, its 4 nearest N (at first 2.06 Å away) move about 0.2 Å outwards. At a charge of 0 the defect has the localised hole. 45% of its orbital is on one N, with 40% on another N nearby. The first N's bond to C, of 1.22 Å, hardly changes, and its 3 bonds to Li, of 1.96 to 2.02 Å, lengthen by 0.13 Å.", "At a charge of 0 the defect can capture an electron from the conduction-band bottom, which frees 3.47 eV. The atoms then move, by 1.4 amu^½ Å in mass-weighted distance, and give 0.85 eV to phonons, so the emission peaks at 2.62 eV. Of that relaxation, 0.35 eV is the correction for the cell's size, mostly for the ions' polarisation beyond it. The motion and its forces are only those within the cell. By the forces that set off that motion, the phonons' mean energy is 79 meV, and so the Huang–Rhys factor is 11. That makes the band 0.61 eV wide at half its height in the cold, and 0.64 eV at 300 K. The two states' parabolas cross 2.0 eV up, which is the classical barrier to capture without light. Any error in HSE06's gap passes into these energies. Stiff modes rule the phonons' mean energy, so the Huang–Rhys factor is a lower bound. In our tests in GaN, this method's emission peaks were 0.15 to 0.9 eV too low.", "By this method a hole also traps itself in the perfect crystal, by 0.26 eV, so no more than the rest of its depth binds it to the defect.", "N₂ is taken as no richer than at 1000 K and 1 bar, and all else is at 0 K. With the Fermi level less than 0.87 eV below the conduction-band bottom its energy is below zero, so it would form until it had pushed the Fermi level back.", "HSE06 often makes so wide a gap too narrow, by a few tenths of an eV or, in the widest, by over 2 eV, so levels may lie further from one edge or both than is given, and one just inside the true gap may be missed. The edges' error also passes into the formation energies of charged states, and of those with a shallow or localised carrier.", "The remaining notes are on the crystal's structure and ground state.", "Learned potentials relaxed some other structures of this formula and put them higher, and DFT didn't calculate them, so one may still be lower."]}, "run_times": {"this_property": ["Our DFT code, r²SCAN single point (5 atoms, 147 k-points): 4 s on 4 vCPUs (AMD EPYC).", "Our DFT code, HSE06 single point with band energies (5 atoms, 75 k-points, bands at 1 k-point): 4 s on 16 vCPUs (AMD EPYC).", "Our DFT code, r²SCAN single point with band energies (5 atoms, 432 k-points, bands at 4 k-points): 5 s on 4 vCPUs (AMD EPYC).", "Our DFT code, r²SCAN DFPT Γ-point phonons, permittivity and Born charges with their ground state (5 atoms, 147 k-points, further k-points of its own for the field's response): 12 s on 4 vCPUs (AMD EPYC).", "pydefect, finite-size charge corrections, 15 runs: 2 to 3 s each on 4 vCPUs, summing to 37 s.", "Its runs, timed or not, include those on the perfect crystal, and any on an element, but not those behind its hull of competing phases."]}}